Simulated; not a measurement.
{"formula": "Nb2PdSe2S4", "space_group": "C2/m", "property": "relaxed structure and formation energy", "method": {"name": "r²SCAN+rVV10", "program": "dft", "known_error": "On layered crystals in our tests, it missed measured formation enthalpies by 0.08 eV per atom and volumes by 1.9% on average. Its competing phases and elements may have used one too. Put on one zero, their energies agreed within 0.13 meV per atom in nine of ten, but about one magnetic run in fifty ended in another state."}, "notes": ["A learned potential took the relaxation's first steps, and DFT finished it. No distortion of lower symmetry was looked for, except any that an order of spins or orbitals brings, so the crystal may be unstable against one.", "The hull is built from a list of measured and predicted phases of these elements, in the same method. Most of those were relaxed by a learned potential and then loosely by DFT, which in a few left the potential's cell as it was.", "In our tests the cohesive energies of 22 transition metals missed by 0.4 eV per atom on average, and a compound carries its elements' errors in proportion.", "The states at the Fermi level are averaged over about 0.1 eV.", "A label such as S1 counts that element's sites, in the structure's order.", "Our list of phases has no other structure of this formula, so none was compared."], "values": {"formation_energy_eV_per_atom": -0.91, "energy_above_hull_meV_per_atom": 15, "cohesive_energy_eV_per_atom": 4.88, "band_gap_eV": 0.0, "states_at_fermi_level_per_eV_per_atom": 0.16, "unenhanced_sommerfeld_coefficient_mJ_per_K2_per_mol_of_atoms": 0.37, "density_g_per_cm3": 5.26, "volume_Å3_per_atom": 20.3, "magnetic_order": "none", "dimensions_of_bonding": 2, "is_polar": false, "nearest_neighbours_Å": {"Pd–S": 2.33, "Nb–S": 2.47, "Nb–Se": 2.64}, "neighbours": {"Pd": "4 S (2 at 2.33 and 2 at 2.34 Å) and 4 Nb at 3.20 Å [PdS₄ square, angles 84 to 96°]", "Nb": "4 S (2 at 2.47 and 2 at 2.49 Å), 3 Se (2 at 2.64 and 1 at 2.74 Å) and 2 Pd at 3.20 Å", "Se": "3 Nb (2 at 2.64 and 1 at 2.74 Å)", "S1": "1 Pd at 2.34 Å and 2 Nb at 2.49 Å", "S2": "1 Pd at 2.33 Å and 2 Nb at 2.47 Å"}, "shortest_distances_of_other_pairs_Å": {"Pd–Pd": 3.3, "Nb–Nb": 3.3}, "lowest_mixture_of_other_formulas": [{"formula": "NbS2", "space_group": "P6_3/mmc", "share_of_atoms": 0.667, "formation_energy_eV_per_atom": -1.225, "structure_is_from": "the Materials Project"}, {"formula": "PdSe2", "space_group": "P-3m1", "share_of_atoms": 0.333, "formation_energy_eV_per_atom": -0.323, "structure_is_by_analogy": true}], "energy_above_that_mixture_meV_per_atom": 15}, "structure": {"cell": {"a": 12.132, "b": 3.296, "c": 10.108, "beta": 115.3}, "sites": [["Pd", "2a", 0, 0, 0], ["Nb", "4i", 0.3239, 0, 0.7174], ["Se", "4i", 0.3452, 0, 0.4583], ["S", "4i", 0.0097, 0, 0.2367], ["S", "4i", 0.2125, 0, 0.1229]], "relaxed_in": "r²SCAN+rVV10", "before_relaxation": {"source": "a calculated one from the Open Quantum Materials Database", "space_group": "C2/m", "cell": {"a": 13.146, "b": 3.305, "c": 10.606, "beta": 119.4}, "sites": [["Pd", "2a", 0, 0, 0], ["Nb", "4i", 0.3258, 0, 0.7163], ["Se", "4i", 0.3402, 0, 0.4656], ["S", "4i", 0.0156, 0, 0.2317], ["S", "4i", 0.2055, 0, 0.1309]]}}, "notes_on_the_results": {"notes": ["Through its 4 S, Pd shares edges with 4 Nb. Through its 3 Se and 4 S, Nb shares faces with 2 Nb, and edges with 2 Pd and 2 Nb.", "The strongest bonds, judged by their lengths, form layers, and the shortest contact between those is S–S at 3.41 Å.", "The formation energy is relative to fcc Pd (ferromagnetic in r²SCAN+rVV10, unlike the real metal; the moments lower that metal by about 10 meV per Pd atom), bcc Nb, trigonal Se and orthorhombic S₈.", "The PdSe₂ in the mixture lies 9 meV per atom below a measured form, which is in space group Pbca (COD 1539273).", "No lower state came from starting with parallel spins.", "It has no gap, as the valence and conduction bands overlap, by at least 0.48 eV."]}, "run_times": {"relaxation_and_ground_state": ["The learned potential PET-MAD, first guess at the structure, which DFT may not use (9 atoms): 15 s on 4 vCPUs (AMD EPYC).", "r²SCAN+rVV10 single point, 2 runs (9 atoms): 11 s (225 k-points, light settings) and 19 s (54 k-points, spin-polarised) on 4 vCPUs (AMD EPYC).", "r²SCAN+rVV10 single point, 2 runs (9 atoms, 225 k-points, spin-polarised, light settings): 4 to 8 s each on 16 vCPUs (AMD EPYC).", "r²SCAN+rVV10 relaxation, 3 runs (9 atoms): from 14 s (225 k-points, 5 steps) to 22 s (480 k-points, 5 steps) on 16 vCPUs (AMD EPYC), summing to 55 s.", "r²SCAN+rVV10 single point with band energies, 4 runs (9 atoms, 288 k-points): from 7 s (bands at 15 k-points) to 29 s (bands at 1,214 k-points) on 16 vCPUs (AMD EPYC), summing to 57 s.", "Together these used 36 vCPU-minutes."]}}